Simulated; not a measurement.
{"formula": "Fe2O(CO3)2", "space_group": "P321", "property": "band gap", "method": {"name": "HSE06, without phonons or spin–orbit coupling", "program": "dft", "known_error": "In our tests on 44 magnetic insulators of 3d metals, HSE06 missed the measured gap, mostly an edge of absorption, by 0.7 eV on average, and was usually too wide."}, "notes": ["Excitations within a partly filled d shell can absorb light far below this gap.", "The remaining notes are on the crystal's structure and ground state.", "r²SCAN+U can choose the wrong magnetic order, or give one to a crystal that really has none."], "structure": {"cell": {"a": 8.19, "c": 10.177}, "sites": [["Fe", "2c", 0, 0, 0.1734], ["Fe", "2d", "1/3", "2/3", 0.276], ["Fe", "2d", "1/3", "2/3", 0.6234], ["C", "6g", 0.0106, 0.3368, 0.7438], ["O", "1a", 0, 0, 0], ["O", "2d", "1/3", "2/3", 0.4499], ["O", "6g", 0.085, 0.4995, 0.6896], ["O", "6g", 0.1017, 0.2483, 0.7517], ["O", "6g", 0.1574, 0.42, 0.2097]], "relaxed_in": "r²SCAN+U (U = 2.5 eV on Fe)", "starting_structure": "a calculated one from the Materials Project"}, "values": {"band_gap_eV": 4.31, "gap_type": "direct", "valence_top_at": "Γ", "conduction_bottom_at": "Γ", "least_direct_gap_eV": 4.31, "sizes_of_the_largest_moments_within_atomic_spheres_μB": {"Fe": 3.71}}, "ground_state": {"method": "r²SCAN+U", "program": "dft", "energy_above_hull_meV_per_atom": 72, "band_gap_eV": 3.14, "magnetic_order": "antiferromagnetic"}, "notes_on_the_results": {"notes": ["The remaining notes are on the crystal's structure and ground state.", "The crystal's relaxation began in space group C2 with 33 atoms in the primitive cell, and ended within 0.03 Å of the higher symmetry of space group P321."]}, "run_times": {"this_property": ["HSE06 single point with band energies (33 atoms, 16 k-points, bands at 3 k-points, spin-polarised): 2.6 min on 16 vCPUs (AMD EPYC)."]}}